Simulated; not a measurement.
{"formula": "Y2PtIn", "space_group": "P4/mmm", "property": "optical response and colour of a metal", "method": {"name": "r²SCAN", "program": "dft", "known_error": "In our tests on 21 metals, its reflectance near 633 nm missed the measured one by 4 percentage points in the median, but by 19 to 28 in copper, TiN and AuAl₂, and in an earlier test by 38 in VN."}, "notes": ["The spectrum is that of independent particles, without local fields or spin–orbit coupling. The free electrons' damping isn't calculated, but taken as 0.1 eV. The transitions between bands are smeared by 0.1 eV, and their lifetimes, which would smooth peaks and dips, are left out.", "A reflectance is a flat surface's at normal incidence, and the colour is that of its mirror reflection in daylight. They and ε are means over polarisations. The film is free-standing and has that mean ε, and the sunlight is AM1.5G. The sphere is far smaller than the wavelength, and a value for a range is a mean over photon energy.", "The lowest plasmon is taken as the first energy at which ε₁ rises through zero with an ε₂ under 2, or under 5 if that zero is sharp. The strongest peak of energy loss can lie far higher. Over 8 eV ε₁ often grazes zero, so the plasmon can be many eV wide, and another zero could have counted. Its energy hasn't been tested against measurement."], "structure": {"cell": {"a": 3.522, "c": 7.74}, "sites": [["Y", "2g", 0, 0, 0.218], ["Pt", "1c", 0.5, 0.5, 0], ["In", "1d", 0.5, 0.5, 0.5]], "relaxed_in": "r²SCAN", "starting_structure": "a calculated one from the Alexandria database"}, "values": {"unscreened_plasma_energy_of_free_electrons_eV": 4.91, "least_unscreened_plasma_energy_over_polarisations_eV": 4.76, "polarisation_of_plasmon_and_onset": "none, as they are those of the mean ε", "lowest_plasmon_eV": 11.95, "interband_onset_eV": null, "reflectance_percent": {"450 nm": 47, "550 nm": 49, "633 nm": 52, "650 nm": 52}, "permittivity_at_633_nm": {"ε1": -1.1, "ε2": 17}, "interband_ε2": {"0.5 eV": 25, "0.75 eV": 33, "1 eV": 29, "1.25 eV": 22, "1.5 eV": 16, "2 eV": 16, "3 eV": 13, "5 eV": 9.0}, "plasmonic_quality_−ε1/ε2_at_633_nm": 0.06, "colour_CIELAB": {"L*": 76, "a*": 1, "b*": 2, "C*": 3}, "sunlight_absorbed_by_an_opaque_piece_percent": 43, "daylight_through_a_10_nm_film_percent": 30, "width_of_hyperbolic_range_eV": 0.0, "absorption_of_a_small_sphere_in_water_um2_per_um3": {"400 to 700 nm": 18, "700 to 1350 nm": 7.0}, "mean_interband_ε2_from_800_to_2500_nm": 26}, "ground_state": {"method": "r²SCAN", "program": "dft", "energy_above_hull_meV_per_atom": 58, "magnetic_order": "none"}, "notes_on_the_results": {"notes": ["The free electrons' plasma energy is 4.91 eV (5.0 across c and 4.8 along c). The mean ε₁ first rises through zero at 4.14 eV, but with an ε₂ of 7.4 that is too damped to count as a plasmon. The lowest zero that is sharp, or has little loss, is the plasmon at 11.95 eV.", "Up to 8 eV, the mean ε₂ of the transitions between bands has local peaks of 37 at 0.8 eV and 9.2 at 5.2 eV. It is already over 1 at 0.3 eV, the lowest energy that is looked at, so no onset is given. A clear window, in which it stays under 1 just above the plasmon, is looked for only where the plasmon lies under 5 eV.", "At 633 nm, depending on the polarisation, it reflects 50% across c and 56% along c, a contrast of 6 points.", "The absorption of a small sphere of it in water has no strong, clear peak between 0.5 and 5 eV, but rises to 52 μm² per μm³ by 5 eV. The sphere's plasmon needs ε₁ near −3.5 and a small ε₂.", "From 2.12 eV to 2.91 eV, ε₁ is negative for one polarisation and positive for another, and that is the widest of several such stretches. But to count as hyperbolic it has to be larger in size than ε₂ in both, and no such range is 0.05 eV wide. Within that stretch it comes nearest at 2.32 eV, where ε is 1.7 + 14i across c and −4.6 + 14i along c."]}, "run_times": {"this_property": ["r²SCAN single point with independent-particle optics (4 atoms, 576 k-points, 72 bands, k·p interpolation between the k-points): 33 s on 4 vCPUs (AMD EPYC)."]}}